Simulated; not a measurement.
{"material": "Be(0001) on Co-ended CoSi(111) (FeSi structure)", "family": "metal films on silicides and a germanide", "design": {"metal": "Be(0001)", "substrate": "CoSi(111):Co"}, "interface": "Be(0001) on Co-ended CoSi(111) (FeSi structure)", "metal_structure": "hcp", "model": "A clean film on a clean face, at 0 K. It is strained to a common cell with at least six of its atoms to a layer, and never to a smaller one or a multiple of that, even where the two lattices match, so it usually meets the face at many different sites. The work of adhesion is the work to part them, or twice the metal's surface energy if that is less. The contact angle follows from it by the Young–Dupré equation.", "method": "r²SCAN+rVV10 with PAW at 450 eV, in the DFT code. The learned potential PET-MAD searched for the face's reconstruction and the film's placing, and DFT relaxed the lowest that it found, with the ceramic's lower half held and the film's outer layers rigid. There is no dipole correction. Each material's crystal and surface energy, and an insulator's band edges, were calculated once beforehand, and aren't among this design's timed runs.", "check_against_measurements": {"summary": "No measurement of wetting was found for these crystals, so the values are unchecked. On insulating oxides and halides, the same method's changes were 0.73 J/m² off, against 0.84 for predicting none.", "properties": {}}, "warnings": ["This face's ending names its highest atoms, or an ionic crystal's highest cation, which needn't make up its whole outer plane."], "caution": "Some of these results are doubtful; see the notes after them.", "work_of_adhesion_J_per_m2": 2.95, "work_to_part_J_per_m2": 2.95, "work_to_part_before_sides_relax_J_per_m2": 3.7, "work_to_part_by_PET_MAD_J_per_m2": 2.34, "given_back_as_sides_relax_J_per_m2": {"film": 0.69, "ceramic": 0.06}, "contact_angle_degrees": 61, "metal_surface_energy_J_per_m2": 1.99, "ceramic_surface_energy_mean_of_both_faces_J_per_m2": 2.83, "first_layer_above_highest_ceramic_atom_angstrom": 1.37, "first_layer_to_nearest_ceramic_atom": {"Be–Co": {"least_angstrom": 2.16, "mean_angstrom": 2.48, "film_atoms": 7, "film_atoms_near_the_least": 6, "near_means_within_angstrom": 0.35}, "Be–Si": {"least_angstrom": 2.3, "mean_angstrom": 2.38, "film_atoms": 7, "film_atoms_near_the_least": 7, "near_means_within_angstrom": 0.35}}, "in_the_top_angstrom_of_a_cell_of_the_bare_face": "1 Co and 3 Si", "area_angstrom2": 33.2, "film_principal_strains": [0.0349, 0.0349], "angle_as_laid_between_film_shortest_in_plane_bond_and_face_shortest_repeat_degrees": 19.1, "k_mesh": [5, 5, 1], "crystals": ["CoSi is indexed in P213, with a = 4.376 Å, as DFT relaxed it. It started from the Crystallography Open Database's entry 1010036, which PET-MAD relaxed first."], "structure_relaxed_by_PET_MAD": {"cell_angstrom": [[6.188, 0.0, 0.0], [-3.094, 5.359, 0.0], [0.0, 0.0, 27.526]], "elements": ["Co", "Si", "Si", "Si", "Co", "Co", "Co", "Si", "Co", "Si", "Si", "Si", "Co", "Co", "Co", "Si", "Co", "Si", "Si", "Si", "Co", "Co", "Co", "Si", "Co", "Si", "Si", "Si", "Co", "Co", "Co", "Si", "Be", "Be", "Be", "Be", "Be", "Be", "Be", "Be", "Be", "Be", "Be", "Be", "Be", "Be", "Be", "Be", "Be", "Be", "Be", "Be", "Be", "Be", "Be", "Be", "Be", "Be", "Be", "Be"], "positions_angstrom": [[3.097, 1.782, 15.171], [0.636, 5.038, 14.66], [0.957, 2.289, 14.662], [-1.585, 3.384, 14.664], [2.426, 3.945, 13.843], [5.303, 1.286, 13.842], [1.559, 0.122, 13.848], [3.096, 1.787, 12.977], [0.001, 3.572, 12.804], [0.584, 1.448, 12.105], [-2.129, 4.131, 12.105], [1.55, 5.138, 12.106], [2.442, 0.366, 11.303], [2.192, 3.062, 11.301], [4.652, 1.929, 11.302], [0.001, 3.574, 10.489], [0.0, 0.0, 10.261], [3.678, 3.254, 9.543], [4.073, 0.547, 9.544], [1.531, 1.558, 9.543], [-0.67, 2.187, 8.772], [-0.865, 4.846, 8.772], [1.536, 3.684, 8.772], [-3.094, 5.359, 8.02], [3.094, 1.786, 7.8], [0.551, 5.026, 6.868], [0.984, 2.369, 6.869], [-1.534, 3.323, 6.868], [2.487, 3.963, 6.369], [5.283, 1.224, 6.369], [1.513, 0.172, 6.368], [3.095, 1.786, 5.5], [0.503, 5.826, 16.828], [1.714, 1.999, 16.828], [2.213, 4.128, 16.263], [5.577, 1.355, 16.249], [3.982, 2.861, 16.83], [4.597, 5.197, 16.266], [0.002, 3.565, 16.682], [0.904, 4.551, 18.468], [-0.897, 6.096, 18.483], [2.644, 3.069, 18.486], [3.097, 5.345, 18.219], [4.445, 1.516, 18.486], [4.883, 3.846, 18.472], [0.409, 2.288, 18.469], [0.441, 5.858, 20.241], [1.767, 2.03, 20.241], [2.209, 4.327, 20.241], [5.745, 1.264, 20.241], [3.977, 2.796, 20.241], [4.419, 5.092, 20.241], [-0.001, 3.561, 20.241], [0.883, 4.582, 22.026], [-0.885, 6.113, 22.026], [2.651, 3.051, 22.026], [3.093, 5.347, 22.026], [4.419, 1.52, 22.026], [4.861, 3.816, 22.026], [0.441, 2.285, 22.026]]}, "structure_relaxed_by_DFT": {"cell_angstrom": [[6.188, 0.0, 0.0], [-3.094, 5.359, 0.0], [0.0, 0.0, 27.526]], "elements": ["Co", "Si", "Si", "Si", "Co", "Co", "Co", "Si", "Co", "Si", "Si", "Si", "Co", "Co", "Co", "Si", "Co", "Si", "Si", "Si", "Co", "Co", "Co", "Si", "Co", "Si", "Si", "Si", "Co", "Co", "Co", "Si", "Be", "Be", "Be", "Be", "Be", "Be", "Be", "Be", "Be", "Be", "Be", "Be", "Be", "Be", "Be", "Be", "Be", "Be", "Be", "Be", "Be", "Be", "Be", "Be", "Be", "Be", "Be", "Be"], "positions_angstrom": [[3.094, 1.784, 15.159], [0.628, 5.045, 14.646], [0.963, 2.292, 14.648], [-1.59, 3.375, 14.648], [2.426, 3.949, 13.845], [5.302, 1.283, 13.844], [1.554, 0.123, 13.849], [3.094, 1.785, 12.962], [0.0, 3.572, 12.836], [0.578, 1.446, 12.092], [-2.13, 4.135, 12.092], [1.553, 5.135, 12.091], [2.443, 0.358, 11.299], [2.183, 3.063, 11.298], [4.656, 1.937, 11.298], [0.0, 3.572, 10.502], [0.0, 0.0, 10.261], [3.678, 3.254, 9.543], [4.073, 0.547, 9.544], [1.531, 1.558, 9.543], [-0.67, 2.187, 8.772], [-0.865, 4.846, 8.772], [1.536, 3.684, 8.772], [-3.094, 5.359, 8.02], [3.094, 1.786, 7.8], [0.551, 5.026, 6.868], [0.984, 2.369, 6.869], [-1.534, 3.323, 6.868], [2.487, 3.963, 6.369], [5.283, 1.224, 6.369], [1.513, 0.172, 6.368], [3.095, 1.786, 5.5], [0.506, 5.832, 16.806], [1.71, 1.992, 16.807], [2.209, 4.126, 16.206], [5.573, 1.368, 16.206], [3.974, 2.87, 16.808], [4.597, 5.193, 16.212], [0.001, 3.564, 16.667], [0.899, 4.554, 18.45], [-0.89, 6.091, 18.465], [2.636, 3.07, 18.467], [3.095, 5.349, 18.128], [4.445, 1.527, 18.466], [4.882, 3.844, 18.451], [0.41, 2.29, 18.45], [0.443, 5.859, 20.224], [1.769, 2.031, 20.224], [2.211, 4.328, 20.224], [5.747, 1.265, 20.224], [3.979, 2.797, 20.224], [4.421, 5.093, 20.224], [0.001, 3.562, 20.224], [0.885, 4.583, 22.009], [-0.883, 6.114, 22.009], [2.653, 3.052, 22.009], [3.095, 5.348, 22.009], [4.421, 1.521, 22.009], [4.863, 3.817, 22.009], [0.443, 2.286, 22.009]]}, "notes_on_the_results": {"known_limit": "The work to part is the strained film's, while the metal's surface energy is the unstrained one. The contact angle, the cap on the work of adhesion and any interface energy therefore mix the two, and may be biased where the strain changes the film's area by over 5%, as it does in this cell. The size of that bias wasn't calculated. "}, "run_times": ["search of a film's placings with PET-MAD (60 atoms): 58 s on 16 vCPUs (AMD EPYC).", "r²SCAN+rVV10 relaxation of a slab, 5 runs (28 to 60 atoms): 20 to 142 s each on 16 vCPUs (AMD EPYC, Intel Xeon)."]}